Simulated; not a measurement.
{"formula": "Pd3Zn8", "space_group": "C2/m", "property": "orbital make-up of the electronic states", "method": {"name": "r²SCAN, with Löwdin's projections of the states", "program": "our DFT code", "known_error": "In our tests on 61 crystals, our DFT code and VASP agreed within 0.05 eV on a centre and 1 point on a share nine times in ten, but another choice of orbitals often changes a share by 10 to 60% of itself, and typically moves a centre by 0.1 eV, or by 0.3 for an early metal's d and 0.7 for a metal's p."}, "notes": ["Our DFT code projects the states on free atoms' orbitals, made orthogonal by Löwdin's method, and our own script averages over energy, so counts and shares are approximate.", "A shell's centre is the mean energy of the middle 80% of its filled states, over all its element's atoms, and its marks are the means around their 10% and 90% points. Its count includes its share of the bonds, so a formally empty shell has one too.", "In our tests against measurement (in arXiv:1505.05245 and arXiv:2007.11150), r²SCAN put the d states of Zn and Cd 1.6 to 3.2 eV too high.", "Energies are from the Fermi level, and states are counted down to −12 eV, or −17 for Zn 3d. A shell may have gaps between its marks, so its centre is a mean and needn't be a level. Weight in a distant band can pull a mark far out, and the centre too.", "Densities of states are of both spins, and are converged to about 5%, except beside narrow peaks and in dips. Those at the Fermi level are averaged over about 0.1 eV, so beside a steep edge they take in its tail."], "caution": "Some of these results are doubtful; see the notes after them.", "structure": {"cell": {"a": 8.811, "b": 3.747, "c": 9.478, "beta": 102.13}, "sites": [["Pd", "2a", 0, 0, 0], ["Pd", "4i", 0.0988, 0, 0.6446], ["Zn", "4i", 0.1788, 0, 0.2747], ["Zn", "4i", 0.2732, 0, 0.9094], ["Zn", "4i", 0.3684, 0, 0.5437], ["Zn", "4i", 0.454, 0, 0.1795]], "relaxed_in": "r²SCAN", "starting_structure": "a calculated one from the Alexandria database"}, "values": {"filled_shells": {"Pd 4d": {"electrons_per_atom": 9.6, "centre_eV": -3.5, "lower_mark_eV": -5.7, "upper_mark_eV": -2.2}, "Zn 3d": {"electrons_per_atom": 10.0, "centre_eV": -7.71, "lower_mark_eV": -8.3, "upper_mark_eV": -7.1}}, "states_at_the_fermi_level_per_eV_per_atom": 0.24, "mean_states_per_eV_per_atom_in_ranges_from_the_fermi_level": {"−1.5 to 0 eV": 0.29, "−0.3 to 0 eV": 0.25, "0 to 0.3 eV": 0.23, "0 to 1.5 eV": 0.21}, "shares_at_the_fermi_level_percent": {"Pd 4d": 14, "Zn 3d": 2, "the rest": 84}, "states_at_the_fermi_level_per_eV_per_atom_of_its_element": {"Pd 4d": 0.13, "Zn 3d": 0.006}}, "ground_state": {"method": "r²SCAN", "program": "our DFT code", "energy_above_hull_meV_per_atom": 7, "magnetic_order": "none"}, "notes_on_the_results": {"notes": ["Within 1.5 eV of the Fermi level the density of states, per eV and atom and averaged over about 0.1 eV, is highest (0.40) at the lower end of that range. Within 1.5 eV of the Fermi level it is lowest (0.18) at +1.30 eV.", "The rest of the states lies in shells that aren't named, such as most elements' outer s, or in no orbital, as between the atoms. At the Fermi level it is so large that the named shells are a poor description. Most metals' empty p shells aren't projected on, so their neighbours' counts and shares take in part of that weight."]}, "run_times": {"this_property": ["Our DFT code, r²SCAN single point with density of states (11 atoms, 400 k-points, 2,527-point k-mesh for the density of states): 47 s on 16 vCPUs (AMD EPYC)."]}}